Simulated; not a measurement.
{"formula": "K2PbUBr8", "space_group": "P2/m", "property": "orbital make-up of the electronic states", "method": {"name": "r²SCAN+U (U = 1 eV on uranium), with Löwdin's projections of the states", "program": "dft", "known_error": "We haven't tested it with a U on an f shell, and without a U another choice of orbitals often changes a share by 10 to 60% of itself, and typically moves a centre by 0.1 eV, or by 0.3 for an early metal's d and 0.7 for a metal's p."}, "notes": ["The DFT code projects the states on free atoms' orbitals, made orthogonal by Löwdin's method, and our own script averages over energy, so counts and shares are approximate.", "A shell's centre is the mean energy of the middle 80% of its filled states, over all its element's atoms, and its marks are the means around their 10% and 90% points. Its count includes its share of the bonds, so a formally empty shell has one too.", "Energies are from the valence-band top, and states are counted down to −12 eV, or −17 for K 3p, Pb 6s, Pb 6p, U 6d and Br 4p. A shell may have gaps between its marks, so its centre is a mean and needn't be a level. Weight in a distant band can pull a mark far out, and the centre too.", "The U lowers the filled states of the shell that it acts on and raises the empty ones, so these figures depend on its size.", "In reality the 5f states of U are much changed by spin–orbit coupling and by correlation, which are left out, so their figures are only a rough guide.", "The shares of the highest filled and the lowest empty state are means over any states that are degenerate with them. Those within 0.3 eV can differ, since a flatter band nearby can outweigh that state.", "The rest of the states lies in shells that aren't named, such as most elements' outer s, or in no orbital, as between the atoms. Most metals' empty p shells aren't projected on, so their neighbours' counts and shares take in part of that weight.", "The d shell of U is wide enough to take in part of the neighbours' states, so its weight in the filled states can be too high.", "These states are calculated without spin–orbit coupling, which would split Br 4p and Pb 6p.", "The remaining notes are on the crystal's structure and ground state.", "The ground state's moments on uranium are the spins alone, without the orbital moments that spin–orbit coupling brings. The real moments on uranium, and their order, may be quite different, or they may vanish.", "In our tests on UO₂, CeO₂ and CeF₃, the gap in r²SCAN+U was about 1 to 3 eV too narrow (against the measured gaps in Chen and Kaltsoyannis, J. Phys. Chem. C 126, 11426, 2022; Lukens et al., Chemical Science, 2023; and Itoh et al., Journal of Luminescence, 2009).", "r²SCAN+U can choose the wrong magnetic order, or give one to a crystal that really has none."], "caution": "The crystal's structure or ground state is in some doubt; see the notes after the results.", "values": {"filled_shells": {"K 3p": {"electrons_per_atom": 6.0, "centre_eV": -12.37, "lower_mark_eV": -12.6, "upper_mark_eV": -12.2}, "Pb 6s": {"electrons_per_atom": 2.0, "centre_eV": -6.69, "lower_mark_eV": -7.6, "upper_mark_eV": -1.1}, "Pb 6p": {"electrons_per_atom": 1.3, "centre_eV": null, "lower_mark_eV": null, "upper_mark_eV": -1.6}, "U 6d": {"electrons_per_atom": 2.2, "centre_eV": null, "lower_mark_eV": null, "upper_mark_eV": -2.1}, "U 5f": {"electrons_per_atom": 2.8, "centre_eV": -1.06, "lower_mark_eV": -2.0, "upper_mark_eV": -0.4}, "Br 4p": {"electrons_per_atom": 5.4, "centre_eV": -1.74, "lower_mark_eV": -3.0, "upper_mark_eV": -0.6}}, "shares_within_0.3_eV_of_the_valence_band_top_percent": {"Br 4p": 81, "Pb 6s": 10, "U 5f": 6, "U 6d": 1, "the rest": 2}, "shares_within_0.3_eV_of_the_conduction_band_bottom_percent": {"U 5f": 93, "Br 4p": 6}, "shares_of_the_highest_filled_state_percent": {"Br 4p": 78, "Pb 6s": 11, "U 5f": 10, "the rest": 1}, "shares_of_the_lowest_empty_state_percent": {"U 5f": 94, "Br 4p": 5, "the rest": 1}, "other_spins_edge_below_the_valence_band_top_eV": 0.06, "other_spins_edge_above_the_conduction_band_bottom_eV": 1.11, "top_and_bottom_have_opposite_spins": false}, "structure": {"cell": {"a": 6.834, "b": 9.098, "c": 7.667, "beta": 91.7}, "sites": [["K", "2i", 0, 0.2481, 0], ["Pb", "1g", 0.5, 0, 0.5], ["U", "1h", 0.5, 0.5, 0.5], ["Br", "2m", 0.2535, 0, 0.1839], ["Br", "2n", 0.2754, 0.5, 0.1901], ["Br", "4o", 0.2666, 0.2751, 0.6324]], "relaxed_in": "r²SCAN+U (U = 1 eV on uranium)", "starting_structure": "a calculated one from the Alexandria database"}, "ground_state": {"method": "r²SCAN+U", "program": "dft", "energy_above_hull_meV_per_atom": 64, "magnetic_order": "ferromagnetic", "kind_of_order_is_decided_in_this_method": false}, "notes_on_the_results": {"notes": ["Part of Pb 6p lies far down, among the s bands, which pull its lower mark down to −13.4 eV, and can pull its centre too, which comes out at −3.54 eV, so neither is given as a value.", "Part of U 6d lies far down, among the s bands, which pull its lower mark down to −14.3 eV, and can pull its centre too, which comes out at −4.31 eV, so neither is given as a value.", "The highest energy at which K 3p holds most of the states is −12.16 eV, and the next band begins 4.95 eV above that.", "The remaining notes are on the crystal's structure and ground state.", "The magnetic order is undecided, since the lowest states are too close to rank with confidence.", "The electrons with a U may settle in several states, and this is the lowest that a search found in this cell."]}, "run_times": {"this_property": ["r²SCAN+U single point with density of states (12 atoms, 48 k-points, 384-point k-mesh for the density of states, spin-polarised): 1.9 min on 16 vCPUs (Intel Xeon)."]}}